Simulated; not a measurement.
{"formula": "Ca3Pt4Si2", "space_group": "C2/m", "property": "Bader charges", "method": {"name": "r²SCAN, with Bader's analysis of the density", "program": "our DFT code", "known_error": "In our tests on over 100 crystals, our DFT code's and VASP's mean charges of an element differed by 0.01 e in the median, and by about 0.3 e at most, in perchlorates, where our DFT code's match a calculation with all the electrons."}, "notes": ["Sites are numbered by element in the order of the structure's list, and are given only where an element's atoms differ by 0.05 e or more.", "A Bader charge is not an oxidation state: in a salt it's usually smaller, and in an alloy it also counts how the atoms share the space.", "Our own script averages the atoms' charges, and gives any maximum of the density on a bond between two like atoms of a non-metal or metalloid to those atoms.", "Electrons between the atoms, as in an electride, count as an atom's unless the density has a maximum there.", "The values leave out spin–orbit coupling."], "values": {"mean_charges_e": {"Ca": 1.42, "Pt": -1.56, "Si": 0.99}, "charges_of_unlike_sites_e": {"Ca1": 1.46, "Ca2": 1.4, "Pt1": -1.65, "Pt2": -1.47}, "mean_basin_volumes_Å3": {"Ca": 13.0, "Pt": 28.3, "Si": 13.2}}, "structure": {"cell": {"a": 10.622, "b": 4.241, "c": 8.386, "beta": 108.83}, "sites": [["Ca", "2a", 0, 0, 0], ["Ca", "4i", 0.3751, 0, 0.3026], ["Pt", "4i", 0.1096, 0, 0.4248], ["Pt", "4i", 0.2791, 0, 0.9144], ["Si", "4i", 0.3265, 0, 0.6615]], "relaxed_in": "r²SCAN", "starting_structure": "a calculated one from the Alexandria database"}, "ground_state": {"method": "r²SCAN", "program": "our DFT code", "energy_above_hull_meV_per_atom": 69, "magnetic_order": "none"}, "run_times": {"this_property": ["Our DFT code, r²SCAN single point with Bader charges (9 atoms, 480 k-points): 12 s on 16 vCPUs (Intel Xeon)."]}}